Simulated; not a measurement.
{"formula": "MgCu4Au", "space_group": "F-43m", "property": "relaxed structure and formation energy", "method": {"name": "r²SCAN", "program": "dft", "known_error": "On alloys and other crystals with few anions or none in our tests, it missed measured formation enthalpies by 0.05 eV per atom and volumes by 1.5% on average. Its competing phases and elements may have used any of our builds. Put on one zero, their energies agreed within 0.13 meV per atom in nine of ten, but about one magnetic run in fifty ended in another state."}, "notes": ["A learned potential took the relaxation's first steps, and DFT finished it. No distortion of lower symmetry was looked for, except any that an order of spins or orbitals brings, so the crystal may be unstable against one.", "The values with spin–orbit coupling rest on a further run, with no atom moved. All the others leave it out.", "The hull is built from a list of measured and predicted phases of these elements, in the same method. Most of those were relaxed by a learned potential and then loosely by DFT, which in a few left the potential's cell as it was.", "In our tests the cohesive energies of 22 transition metals missed by 0.4 eV per atom on average, and a compound carries its elements' errors in proportion.", "The states at the Fermi level are averaged over about 0.1 eV.", "The formation energy is relative to hcp Mg, fcc Cu and fcc Au.", "Our list of phases has no other structure of this formula, so none was compared."], "structure": {"cell": {"a": 6.879}, "sites": [["Mg", "4a", 0, 0, 0], ["Cu", "16e", 0.625, 0.625, 0.625], ["Au", "4c", 0.25, 0.25, 0.25]], "relaxed_in": "r²SCAN", "before_relaxation": {"source": "a calculated one from the Alexandria database", "space_group": "F-43m", "cell": {"a": 6.971}, "sites": [["Mg", "4a", 0, 0, 0], ["Cu", "16e", 0.6251, 0.6251, 0.6251], ["Au", "4c", 0.25, 0.25, 0.25]]}}, "values": {"formation_energy_eV_per_atom": -0.139, "energy_above_hull_meV_per_atom": 65, "cohesive_energy_eV_per_atom": 3.59, "band_gap_eV": 0.0, "states_at_fermi_level_per_eV_per_atom": 0.32, "unenhanced_sommerfeld_coefficient_mJ_per_K2_per_mol_of_atoms": 0.76, "density_g_per_cm3": 9.7, "volume_Å3_per_atom": 13.56, "magnetic_order": "none", "formation_energy_with_spin_orbit_eV_per_atom": -0.142, "band_gap_with_spin_orbit_eV": 0.0, "states_at_fermi_level_with_spin_orbit_per_eV_per_atom": 0.32, "dimensions_of_bonding": 3, "is_polar": false, "nearest_neighbours_Å": {"Cu–Cu": 2.43, "Cu–Au": 2.85, "Mg–Cu": 2.85}, "neighbours": {"Mg": "12 Cu at 2.85 Å and 4 Au at 2.98 Å", "Cu": "6 Cu at 2.43 Å, 3 Au at 2.85 Å and 3 Mg at 2.85 Å [icosahedron]", "Au": "12 Cu at 2.85 Å and 4 Mg at 2.98 Å"}, "lowest_mixture_of_other_formulas": [{"formula": "Cu", "share_of_atoms": 0.667}, {"formula": "MgAu", "space_group": "Pm-3m", "share_of_atoms": 0.333, "formation_energy_eV_per_atom": -0.61, "structure_is_from": "the Materials Project"}], "energy_above_that_mixture_meV_per_atom": 65}, "notes_on_the_results": {"notes": ["No lower state came from starting with parallel spins."]}, "run_times": {"relaxation_and_ground_state": ["The learned potential PET-MAD, first guess at the structure, which DFT may not use (6 atoms): 14 s on 4 vCPUs (AMD EPYC).", "r²SCAN single point, 5 runs (6 atoms): from 6 s (5×5×5 k-mesh, spin-polarised) to 10 s (10×10×10 k-mesh) on 4 vCPUs (AMD EPYC), summing to 38 s.", "r²SCAN relaxation (6 atoms, 8×8×8 k-mesh, 4 steps): 11 s on 4 vCPUs (AMD EPYC).", "r²SCAN single point with band energies (6 atoms, 8×8×8 k-mesh, bands at 108 k-points): 13 s on 4 vCPUs (AMD EPYC).", "r²SCAN single point with density of states (6 atoms, 6×6×6 k-mesh, 12×12×12 k-mesh for the density of states): 9 s on 4 vCPUs (AMD EPYC).", "r²SCAN+SOC single point with density of states (6 atoms, 6×6×6 k-mesh, 12×12×12 k-mesh for the density of states): 10 s on 16 vCPUs (AMD EPYC).", "Together these used 8.3 vCPU-minutes."]}}